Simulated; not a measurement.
{"formula": "Ta4GaSiC2", "space_group": "P-6m2", "property": "plasma frequency and Fermi velocity", "method": {"name": "r²SCAN", "program": "The DFT code and BoltzTraP2 26.3.1", "known_error": "In our tests on 28 metals, its plasma frequencies missed the measured ones by 13% in the median and were mostly too high, most of all in the magnets Fe and FeSn, at 1.7 and 2.6 times the measured."}, "notes": ["BoltzTraP2 interpolated the bands from 144 irreducible k-points. The sums over the Fermi surface are at 300 K, without spin–orbit coupling. The plasma frequency is Drude's, unscreened. All electrons are taken to have one mean free path λ, which isn't calculated. Correlations that make electrons heavier are left out."], "values": {"plasma_frequency_eV": 4.31, "rms_fermi_velocity_1e5_m_per_s": 5.52, "resistivity_times_mean_free_path_1e-16_ohm_m2": 16.0, "lowest_plasma_frequency_eV": 2.89, "highest_plasma_frequency_eV": 4.87, "resistivity_times_mean_free_path_along_best_axis_1e-16_ohm_m2": 12.6, "resistivity_times_mean_free_path_along_worst_axis_1e-16_ohm_m2": 34.7}, "structure": {"cell": {"a": 3.167, "c": 12.848}, "sites": [["Ta", "2g", 0, 0, 0.3524], ["Ta", "2h", "1/3", "2/3", 0.1646], ["Ga", "1a", 0, 0, 0], ["Si", "1d", "1/3", "2/3", 0.5], ["C", "2i", "2/3", "1/3", 0.2573]], "relaxed_in": "r²SCAN", "starting_structure": "a calculated one from the Open Quantum Materials Database"}, "ground_state": {"method": "r²SCAN", "program": "dft", "energy_above_hull_meV_per_atom": 57, "magnetic_order": "none"}, "notes_on_the_results": {"notes": ["The plasma frequency is 4.87 eV in the ab plane and 2.89 along c, with a root mean square of 4.31. On their own k-mesh, these sums have 0.33 states per eV and atom at the Fermi level.", "The resistivity times λ is 12.6 × 10⁻¹⁶ Ω m² in the ab plane and 34.7 along c, with a harmonic mean of 16.0."]}, "run_times": {"this_property": ["r²SCAN single point with band energies, 2 runs (8 atoms, 441 k-points): 23 s (bands at 81 k-points) and 32 s (bands at 144 k-points) on 4 vCPUs (AMD EPYC).", "r²SCAN single point with band energies (8 atoms, 441 k-points, bands at 320 k-points): 16 s on 16 vCPUs (AMD EPYC).", "BoltzTraP2, band interpolation and Boltzmann transport, 2 runs (8 atoms, 5 bands): 8 s (144 irreducible k-points) and 9 s (81 irreducible k-points) on 4 vCPUs (AMD EPYC).", "Together these used 9.1 vCPU-minutes."]}}